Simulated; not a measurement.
{"formula": "Ca2La2RhPt2", "space_group": "C2/m", "property": "optical response and colour of a metal", "method": {"name": "r²SCAN", "program": "dft", "known_error": "In our tests on 21 metals, its reflectance near 633 nm missed the measured one by 4 percentage points in the median, but by 19 to 28 in copper, TiN and AuAl₂, and in an earlier test by 38 in VN."}, "notes": ["The spectrum is that of independent particles, without local fields or spin–orbit coupling. The free electrons' damping isn't calculated, but taken as 0.1 eV. The transitions between bands are smeared by 0.1 eV, and their lifetimes, which would smooth peaks and dips, are left out.", "A reflectance is a flat surface's at normal incidence, and the colour is that of its mirror reflection in daylight. They and ε are means over polarisations. The film is free-standing and has that mean ε, and the sunlight is AM1.5G. The sphere is far smaller than the wavelength, and a value for a range is a mean over photon energy.", "r²SCAN misplaces the f levels of La, so the transitions from or to them are unreliable.", "The lowest plasmon is taken as the first energy at which ε₁ rises through zero with an ε₂ under 2, or under 5 if that zero is sharp. The strongest peak of energy loss can lie far higher. Over 8 eV ε₁ often grazes zero, so the plasmon can be many eV wide, and another zero could have counted. Its energy hasn't been tested against measurement."], "values": {"unscreened_plasma_energy_of_free_electrons_eV": 3.18, "least_unscreened_plasma_energy_over_polarisations_eV": 2.96, "polarisation_of_plasmon_and_onset": "in the direction in which the crystal conducts best", "lowest_plasmon_eV": 10.41, "interband_onset_eV": null, "reflectance_percent": {"450 nm": 45, "550 nm": 46, "633 nm": 46, "650 nm": 46}, "permittivity_at_633_nm": {"ε1": 2.4, "ε2": 14}, "interband_ε2": {"0.5 eV": 44, "0.75 eV": 36, "1 eV": 26, "1.25 eV": 18, "1.5 eV": 17, "2 eV": 15, "3 eV": 8.6, "5 eV": 7.0}, "colour_CIELAB": {"L*": 73, "a*": 1, "b*": 1, "C*": 2}, "sunlight_absorbed_by_an_opaque_piece_percent": 48, "daylight_through_a_10_nm_film_percent": 32, "width_of_hyperbolic_range_eV": 0.0, "absorption_of_a_small_sphere_in_water_um2_per_um3": {"400 to 700 nm": 21, "700 to 1350 nm": 8.2}, "mean_interband_ε2_from_800_to_2500_nm": 27}, "structure": {"cell": {"a": 14.47, "b": 3.9, "c": 7.683, "beta": 115.96}, "sites": [["Ca", "4i", 0.2187, 0, 0.2821], ["La", "4i", 0.4698, 0, 0.2353], ["Rh", "2a", 0, 0, 0], ["Pt", "4i", 0.1108, 0, 0.5433]], "relaxed_in": "r²SCAN", "starting_structure": "a calculated one from the Alexandria database"}, "ground_state": {"method": "r²SCAN", "program": "dft", "energy_above_hull_meV_per_atom": 90, "magnetic_order": "none"}, "notes_on_the_results": {"notes": ["The free electrons' plasma energy is 3.18 eV (3.5 along b, 3.0 at 15° from c and 3.0 at 41° from a). The plasmon is given for light polarised in the direction in which the crystal conducts best. That polarisation's ε₁ first rises through zero at 1.27 eV, but with an ε₂ of 16 that is too damped to count as a plasmon. The lowest zero that is sharp, or has little loss, is the plasmon at 10.41 eV.", "For light polarised in the direction in which the crystal conducts best, the ε₂ of the transitions between bands is already over 1 at 0.3 eV, the lowest energy that is looked at, so no onset is given. A clear window, in which it stays under 1 just above the plasmon, is looked for only where the plasmon lies under 5 eV.", "At 633 nm, by axis, ε is −0.95 + 12i nearly perpendicular to the ab plane, 1.6 + 13i at 8° from a and 6.5 + 19i along b. Depending on the polarisation, the reflectance runs from 43 to 49%, a contrast of 6 points.", "The absorption of a small sphere of it in water has no strong, clear peak between 0.5 and 5 eV, but rises to 64 μm² per μm³ by 5 eV. The sphere's plasmon needs ε₁ near −3.5 and a small ε₂.", "From 1.17 eV to 5.33 eV, ε₁ is negative for one polarisation and positive for another, and that is the widest of several such stretches. But to count as hyperbolic it has to be larger in size than ε₂ in both, and no such range is 0.05 eV wide. Within that stretch it comes nearest at 1.70 eV, where ε is −4.4 + 14i nearly perpendicular to the ab plane and 4.5 + 14i along b."]}, "run_times": {"this_property": ["r²SCAN single point with independent-particle optics (7 atoms, 384 k-points, 152 bands, k·p interpolation between the k-points): 5.1 min on 4 vCPUs (Intel Xeon)."]}}